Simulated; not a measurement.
{"formula": "Mg2CdZnO4", "space_group": "I-42m", "property": "elastic stiffness", "method": {"name": "r²SCAN, from the stresses under strains of about 1% with the atoms relaxed, at 0 K", "program": "dft", "known_error": "In our tests of r²SCAN on semiconductors and insulators without moments, the bulk modulus was typically 6% from the measured one (167 crystals), and the shear modulus 4%, mostly too high (57)."}, "notes": ["The constants are the independent ones, in Voigt's notation, with x along a and y in the plane of a and b.", "The first three moduli are a polycrystal's, as Hill's means of Reuss's and Voigt's bounds, and they give the sound speeds and the Debye temperature. The hydrostatic bulk modulus is a single crystal's, in the limit of zero pressure. The minimum conductivity is Cahill's estimate of what vibrations alone would carry in the same solid fully disordered, at high temperature, and isn't the crystal's.", "An elastically stable crystal can still have unstable vibrations.", "The remaining notes are on the crystal's structure and ground state.", "The gap of an oxide of Zn, Cd, In or tetravalent Sn in r²SCAN is often half the real one."], "caution": "Some of these results are doubtful; see the notes after them.", "structure": {"cell": {"a": 4.707, "c": 9.241}, "sites": [["Mg", "4d", 0, 0.5, 0.25], ["Cd", "2a", 0, 0, 0], ["Zn", "2b", 0, 0, 0.5], ["O", "8i", 0.2304, 0.2304, 0.3649]], "relaxed_in": "r²SCAN", "starting_structure": "a calculated one from the Alexandria database"}, "values": {"bulk_modulus_GPa": 125, "shear_modulus_GPa": 37.6, "young_modulus_GPa": 102, "poisson_ratio": 0.36, "elastically_stable": true, "elastic_constants_GPa": {"C11": 153, "C12": 114, "C13": 114, "C33": 141, "C44": 62.9, "C66": 61.4}, "density_g_per_cm3": 4.71, "hydrostatic_bulk_modulus_GPa": 125, "bulk_modulus_bounds_GPa": [125, 126], "shear_modulus_bounds_GPa": [30.6, 44.5], "universal_anisotropy_index": 2.3, "bulk_over_shear_modulus": 3.34, "young_moduli_along_x_y_z_GPa": [53.6, 53.6, 43.6], "linear_compressibilities_along_x_y_z_per_TPa": [2.3, 2.3, 3.38], "longitudinal_sound_speed_km_per_s": 6.1, "transverse_sound_speed_km_per_s": 2.82, "mean_sound_speed_km_per_s": 3.18, "debye_temperature_K": 405, "minimum_lattice_thermal_conductivity_W_per_m_K": 1.2}, "ground_state": {"method": "r²SCAN", "program": "dft", "energy_above_hull_meV_per_atom": 99, "magnetic_order": "none"}, "notes_on_the_results": {"notes": ["The crystal is so anisotropic that its polycrystal's shear modulus, and what follows from that, is only a rough guide."]}, "run_times": {"this_property": ["r²SCAN relaxation in a fixed cell for the elastic constants, 5 runs (8 atoms, 200 k-points): from 8 s (1 step) to 29 s (5 steps) on 4 vCPUs, summing to 90 s."]}}